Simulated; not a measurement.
{"subject": "Diffusion of one Mn adatom on Ti(0001)", "series": ["Adatoms on Ti(0001), in which the adatom changes", "Mn adatoms on metals' close-packed faces, in which the substrate's metal changes"], "substrate": "The cell has Ti₆₄ and one adatom, in 11.60 × 11.60 Å at 60°, and is 22.2 Å high. It was cut from the hcp crystal (a = 2.901 Å in PBEsol, and r²SCAN+rVV10's c/a of 1.580), with close-packed rows along x, and its lowest 32 atoms are held. In PBEsol the slab's moments of over 0.3 μB are all parallel. The clean slab was relaxed in each semilocal method, also from one random shake, which found nothing lower by over 0.02 eV. No other reconstruction was tried, whatever the real face does.", "method": {"PBEsol": "Plane-wave PAW in the DFT code, with a cutoff of 420 eV (the middle of a smooth one), 3 × 3 k-points centred on Γ, Gaussian smearing of 0.15 eV extrapolated to zero, and a dipole correction. Spin is collinear, with a free moment. Each site and saddle is converged to 0.03 eV/Å on DFT's own forces, and each saddle's DFT curvature along its path is negative or nearly zero, unless a doubt says otherwise. Forces had an SCF tolerance of 1e-6 eV an atom, which is looser than the default. Each energy had the default, and the program's search for lower electronic states. In a magnetic slab that search keeps the order of the slab's moments.", "r²SCAN+rVV10": "Converged in the same way at its own lattice constant (+0.9%), with a cutoff of 510 eV. PBEsol's points didn't give its barriers, so it had a search of its own, from those paths.", "RPBE": "Converged in the same way at its own lattice constant (+2.3%), with a cutoff of 420 eV. PBEsol's points didn't give its barriers, so it had a search of its own, from those paths.", "search": "The learned potential PET-OMat-S v1.0.0, corrected to this case's 59 PBEsol points, proposed the structures. From 6 unlike places it found 2 sites and traced 2 paths between sites, and 6 exchanges with one surface atom, of which DFT followed the lowest if it came within about 0.6 eV of the hops. Every energy here is DFT's, but which sites a saddle joins, and the stability of each point in other directions, rest on that corrected potential.", "left_out": "The energies have no zero-point or thermal part, and no spin–orbit coupling. The cell is neutral, and the surface has no defects but those named."}, "known_errors": ["Against 87 measured barriers on flat faces, mostly of metals, r²SCAN+rVV10's median error is 26% (0.08 eV), more often too high than too low, which misses our mark of 20%. Between cases that share an adatom or a substrate and differ by over 0.1 eV, it has the right order in 169 of 186 pairs, with a mean error of 47% of the mean difference. The measurements have errors too, and those of different laboratories sometimes differ severalfold. On the 67 that all three have, the median errors are 25% in r²SCAN+rVV10, 26% in PBEsol and 19% in RPBE.", "Against 26 measured adsorption energies of metal atoms, nearly all on metals, r²SCAN+rVV10's median error is 26% (0.53 eV; always guessing the measured median gives 15%), and it binds too strongly in 21. That misses our mark of 10%.", "A harder search from other starts, begun on another potential, was made for 24 random cases of this sort. It changed none of 31 barriers by over 0.03 eV, and 2 more had a value in only one of the searches. Rearranged structures are only met by chance, and it met one over 0.1 eV below the usual search's lowest in 1 of those cases. In one its lowest site was 1.6 eV (20%) higher.", "In 15 random cases on flat metals, two more layers with a finer k-mesh and more vacuum changed barriers by a mean of 0.01 eV (2% of their mean size) and at most 0.03 eV, and adsorption energies by a mean of 0.04 eV (1% or less of their mean size) and at most 0.14 eV. In 1 case the larger cell gave no barrier. In one more the two cells' lowest sites were unlike structures, 2.8 eV apart.", "In 11 random cases on flat metals, a wider cell changed barriers by a mean of 0.01 eV (3% of their mean size) and at most 0.07 eV, and adsorption energies by a mean of 0.04 eV (1% of their mean size) and at most 0.11 eV. In one more the two cells' lowest sites were unlike structures, 1.1 eV apart."], "meanings": "An adsorption energy is from the clean slab and the free atom, and is negative where the atom binds. A barrier for hopping is the highest saddle on the lowest route that was found from the adatom's lowest site to a copy of it, less that site's energy. A structure counts as rearranged, and not as a site, if an atom of the slab has left its place, or if the adatom lies over 2 Å below where it would touch the slab from above (by covalent radii). In an exchange the adatom takes a surface atom's place, and that atom becomes the adatom. Its barrier also counts from the lowest site.", "doubts": ["Some of these results are doubtful; see the notes after them."], "energies_eV": {"barrier for hopping, in the easiest direction": {"PBEsol": 0.136, "r²SCAN+rVV10": 0.076, "RPBE": 0.021}, "barrier for exchange with a surface atom": {"PBEsol": 0.602}, "adsorption energy": {"PBEsol": -3.689, "r²SCAN+rVV10": -3.083, "RPBE": -2.788}, "energy after an exchange, from the adatom's lowest site": {"PBEsol": -1.113}}, "agreement_between_methods": ["The barrier for hopping spans 0.115 eV among these 3 methods, or 148% of their mean size.", "The adsorption energy spans 0.901 eV among these 3 methods, or 28% of their mean size.", "They agree on the sign of each energy that more than one of them gives."], "rates_per_second": {"about": "At 25, 100, 250 and 400 °C, for crossing one copy of that saddle from the site that its barrier counts from, by transition-state theory with no tunnelling or recrossing. Every method takes PBEsol's prefactors, which treat the adatom alone, on a held slab, as a quantum harmonic oscillator. The prefactors haven't been checked against measurements, and an error of 0.1 eV in a barrier changes a rate 49-fold at 25 °C and 5.6-fold at 400 °C.", "hopping, in the easiest direction": {"prefactor": "5.6e12, 5.5e12, 5.4e12, 5.4e12 (from vibrations of 2.4, 2.5 and 7.6 THz at the site, and 1.9 and 4.6 THz across the saddle)", "note": "The barrier is under 3 kT from 25 °C in r²SCAN+rVV10 and RPBE, and from 400 °C in PBEsol. The motion is then no longer by separate hops, and the rate is only a scale.", "PBEsol": "2.8e10, 8.0e10, 2.6e11, 5.1e11", "r²SCAN+rVV10": "2.9e11, 5.1e11, 1.0e12, 1.4e12", "RPBE": "2.5e12, 2.8e12, 3.4e12, 3.7e12", "fastest_over_slowest": "88, 36, 13, 7.3"}, "exchange with a surface atom": {"prefactor": "5.6e12, 5.5e12, 5.4e12, 5.4e12 (assumed to be that for hopping in the easiest direction, so these rates may be tenfold off or more)", "PBEsol": "3.7e2, 4.1e4, 8.6e6, 1.7e8"}}, "routes_in_PBEsol": {"barrier for hopping, in the easiest direction": "Routes of this height span the whole plane. On the corrected potential one of them has 3 moves, of 0.7, 1.8 and 0.7 Å, and advances by (-1.4, -2.5) Å.", "barrier for exchange with a surface atom": "On the corrected potential the Ti atom that is pushed out ends 1.8 Å from where the adatom was."}, "sites_and_saddles_in_PBEsol": {"lowest site": {"place": "an fcc hollow (above no atom of the second layer)", "nearest_neighbours_A": "2 Ti at 2.22, 1 Ti at 2.23", "height_over_the_clean_slab's_outermost_atom_A": 1.41, "most_displaced_atom_of_the_slab": "Ti, by 0.18 Å", "adatom's_Hirshfeld_moment_muB_along_the_top_layer's": -0.08, "change_in_the_work_function_eV": -0.11, "atoms_around_the_adatom_A": "Mn 0.00 0.00 0.00; Ti 1.39 0.81 -1.52; Ti -0.01 -1.62 -1.52; Ti -1.41 0.81 -1.52; Ti 2.77 -1.60 -1.30; Ti -0.01 3.21 -1.30; Ti -2.79 -1.60 -1.30; Ti 1.48 -0.86 -3.67; Ti -0.01 1.72 -3.67; Ti -1.50 -0.85 -3.67"}, "saddle of the hop": {"energy_over_the_lowest_site_eV": 0.136, "place": "an hcp hollow (above an atom of the second layer)", "nearest_neighbours_A": "1 Ti at 2.56, 1 Ti at 2.57, 1 Ti at 2.60", "height_over_the_clean_slab's_outermost_atom_A": 1.91, "most_displaced_atom_of_the_slab": "Ti, by 0.14 Å", "adatom's_Hirshfeld_moment_muB_along_the_top_layer's": -3.85, "change_in_the_work_function_eV": -0.26, "adatom's_rough_share_of_the_motion_along_the_path": 0.64, "atoms_around_the_adatom_A": "Mn 0.00 0.00 0.00; Ti 1.40 -0.73 -2.01; Ti -1.43 -0.73 -2.00; Ti -0.02 1.70 -1.97; Ti -0.02 -3.23 -1.79; Ti 2.87 1.75 -1.80; Ti -2.90 1.75 -1.81; Ti -0.02 0.10 -4.19"}, "saddle of the exchange": {"energy_over_the_lowest_site_eV": 0.602, "nearest_neighbours_A": "1 Ti at 1.97, 1 Ti at 2.22", "height_over_the_clean_slab's_outermost_atom_A": 0.65, "most_displaced_atom_of_the_slab": "Ti, by 0.68 Å", "adatom's_Hirshfeld_moment_muB_along_the_top_layer's": 0.42, "change_in_the_work_function_eV": 0.01, "adatom's_rough_share_of_the_motion_along_the_path": 0.63, "atoms_around_the_adatom_A": "Mn 0.00 0.00 0.00; Ti -1.01 -1.67 -0.24; Ti 0.94 1.78 -0.93; Ti -2.07 1.06 -0.59; Ti 1.95 -1.33 -0.52; Ti 0.54 -0.48 -2.63; Ti -2.24 -0.62 -2.73; Ti -0.85 2.11 -2.86; Ti -0.90 3.72 -0.62; Ti 3.64 1.23 -0.61; Ti 0.74 -3.92 -0.70; Ti -3.83 -1.37 -0.61; Ti -0.73 -3.00 -2.80"}, "end of the exchange": {"energy_over_the_lowest_site_eV": -1.113, "nearest_neighbours_A": "1 Ti at 1.94", "height_over_the_clean_slab's_outermost_atom_A": -0.27, "most_displaced_atom_of_the_slab": "Ti, by 1.61 Å, with its neighbours 1 Mn at 1.94 Å", "place": "in the place of the atom that it pushed out", "adatom's_Hirshfeld_moment_muB_along_the_top_layer's": 0.01, "change_in_the_work_function_eV": -0.32, "atoms_around_the_adatom_A": "Mn 0.00 0.00 0.00; Ti -0.54 -0.31 1.84; Ti 1.25 0.72 -1.92; Ti -1.53 2.15 0.26; Ti 1.10 -2.40 0.26; Ti -1.67 0.65 -2.02; Ti -0.27 -1.78 -2.02; Ti 1.28 2.38 0.35; Ti 2.70 -0.08 0.35; Ti -2.93 -0.16 0.19; Ti -1.60 -2.46 0.19; Ti -0.19 3.19 -1.84; Ti 2.67 -1.76 -1.84; Ti -3.20 -1.85 -1.92"}, "other site 1": {"energy_over_the_lowest_site_eV": 0.014, "place": "0.2 Å from a bridge", "nearest_neighbours_A": "2 Ti at 2.37, 1 Ti at 2.71", "height_over_the_clean_slab's_outermost_atom_A": 1.67, "most_displaced_atom_of_the_slab": "Ti, by 0.23 Å", "adatom's_Hirshfeld_moment_muB_along_the_top_layer's": -3.01, "change_in_the_work_function_eV": -0.19, "atoms_around_the_adatom_A": "Mn 0.00 0.00 0.00; Ti 0.56 -1.39 -1.83; Ti -0.93 1.18 -1.83; Ti 1.89 1.10 -1.61; Ti -2.18 -1.26 -1.55; Ti 3.43 -1.31 -1.61; Ti 0.58 3.63 -1.61; Ti -0.92 -0.53 -3.94"}}, "in_the_other_searches": {"r²SCAN+rVV10": {"lowest site": {"place": "the site atop an atom", "nearest_neighbours_A": "1 Ti at 2.36", "size_of_the_adatom's_moment_muB": 4.67}, "saddle of the easiest hop": {"place": "an hcp hollow (above an atom of the second layer)", "nearest_neighbours_A": "2 Ti at 2.66, 1 Ti at 2.73", "size_of_the_adatom's_moment_muB": 4.52}}, "RPBE": {"lowest site": {"place": "a bridge", "nearest_neighbours_A": "1 Ti at 2.55, 1 Ti at 2.56, 1 Ti at 2.97", "size_of_the_adatom's_moment_muB": 3.82}, "saddle of the easiest hop": {"place": "0.4 Å from an fcc hollow (above no atom of the second layer)", "nearest_neighbours_A": "1 Ti at 2.50, 2 Ti at 2.74", "size_of_the_adatom's_moment_muB": 3.89}}}, "clean_surface": {"work_function_eV": {"PBEsol": 4.47, "r²SCAN+rVV10": 4.04, "RPBE": 4.0}, "top_layer's_d_band_centre_from_the_Fermi_level_eV": {"PBEsol": {"Ti": 1.05}}, "largest_Hirshfeld_moment_of_an_atom_muB": {"PBEsol": 0.77, "r²SCAN+rVV10": 1.68, "RPBE": 1.19}}, "free_atom": {"moment_muB": {"PBEsol": 5.0, "r²SCAN+rVV10": 5.0, "RPBE": 5.0}}, "notes_on_the_results": {"doubts": ["The separate search in RPBE gave a lower barrier for hopping in the easiest direction. Its saddle isn't quite PBEsol's, so the difference may be a missed path's, and not the functional's.", "For the lowest site, saddle of the hop, saddle of the exchange, end of the exchange, other site 1 and clean slab, the program warned in PBEsol that it couldn't confirm the electronic state as the lowest.", "The methods give the adatom unlike spins at its lowest site, with 0.1 μB in PBEsol, 4.7 μB in r²SCAN+rVV10 and 3.8 μB in RPBE."]}, "run_times": ["r²SCAN+rVV10 relaxation of a bulk metal in the DFT code (2 atoms): 12 s on 8 vCPUs (AMD EPYC).", "r²SCAN+rVV10 relaxation of a clean slab (64 atoms): 1,138 s on 16 vCPUs (AMD EPYC).", "PBEsol relaxation of a bulk metal in the DFT code (2 atoms): 9 s on 8 vCPUs (AMD EPYC).", "PBEsol relaxation of a clean slab, 2 runs (64 atoms): 132 to 874 s each on 16 vCPUs (AMD EPYC).", "search for sites and paths on the learned potential PET-OMat-S v1.0.0 (65 atoms): 132 s on 8 vCPUs (Intel Xeon).", "PBEsol single points that steer the search in the DFT code, 7 runs (65 atoms): 276 to 983 s each on 16 vCPUs (AMD EPYC, AMD EPYC 9755, Intel Xeon, Intel Xeon 6975P-C).", "search for sites and paths on the learned potential PET-OMat-S v1.0.0, corrected to the DFT points so far, 24 runs (65 atoms): 108 to 803 s each on 8 vCPUs (AMD EPYC, Intel Xeon).", "PBEsol points that settle a minimum, and its search for lower states, in the DFT code, 3 runs (65 atoms): 1,499 to 1,961 s each on 16 vCPUs (AMD EPYC, Intel Xeon 6975P-C).", "PBEsol points that settle a saddle, and its search for lower states, in the DFT code, 7 runs (65 atoms): 639 to 5,007 s each on 16 vCPUs (Intel Xeon, Intel Xeon 6975P-C).", "PBEsol single point of a clean slab, with the search for lower states, in the DFT code (64 atoms): 888 s on 16 vCPUs (AMD EPYC).", "PBEsol states of a free atom in the DFT code (1 atoms): 10 s on 8 vCPUs (AMD EPYC).", "PBEsol single points for the adatom's vibrations in the DFT code, 2 runs (65 atoms): 321 to 603 s each on 16 vCPUs (AMD EPYC, Intel Xeon).", "r²SCAN+rVV10 single point of a clean slab, with the search for lower states, in the DFT code (64 atoms): 894 s on 16 vCPUs (Intel Xeon).", "r²SCAN+rVV10 states of a free atom in the DFT code (1 atoms): 39 s on 8 vCPUs (AMD EPYC).", "r²SCAN+rVV10 points that settle a minimum, and its search for lower states, in the DFT code, 5 runs (65 atoms): 1,374 to 8,821 s each on 16 vCPUs (AMD EPYC, Intel Xeon).", "r²SCAN+rVV10 points that settle a saddle, and its search for lower states, in the DFT code, 13 runs (65 atoms): 882 to 7,953 s each on 16 vCPUs (AMD EPYC, Intel Xeon, Intel Xeon 6975P-C).", "r²SCAN+rVV10 single points that steer the search in the DFT code, 2 runs (65 atoms): 299 to 946 s each on 16 vCPUs (AMD EPYC, Intel Xeon).", "r²SCAN+rVV10 points that settle a saddle, and its search for lower states, in the DFT code (65 atoms): 151 s on one H100.", "RPBE relaxation of a bulk metal in the DFT code (2 atoms): 9 s on 8 vCPUs (AMD EPYC).", "RPBE relaxation of a clean slab, 2 runs (64 atoms): 93 to 278 s each on 16 vCPUs (AMD EPYC).", "RPBE single point of a clean slab, with the search for lower states, in the DFT code (64 atoms): 273 s on 16 vCPUs (AMD EPYC).", "RPBE states of a free atom in the DFT code (1 atoms): 13 s on 8 vCPUs (AMD EPYC).", "RPBE points that settle a minimum, and its search for lower states, in the DFT code, 6 runs (65 atoms): 413 to 2,696 s each on 16 vCPUs (AMD EPYC, AMD EPYC 9755, Intel Xeon).", "RPBE points that settle a saddle, and its search for lower states, in the DFT code, 8 runs (65 atoms): 423 to 3,265 s each on 16 vCPUs (AMD EPYC, Intel Xeon, Intel Xeon 6975P-C).", "RPBE single points that steer the search in the DFT code, 2 runs (65 atoms): 436 to 753 s each on 16 vCPUs (AMD EPYC 9755, Intel Xeon 6975P-C).", "PBEsol points that settle a minimum, and its search for lower states, in the DFT code (65 atoms): 114 s on one H100.", "r²SCAN+rVV10 points that settle a minimum, and its search for lower states, in the DFT code (65 atoms): 146 s on one H100.", "RPBE points that settle a minimum, and its search for lower states, in the DFT code (65 atoms): 88 s on one H100."]}